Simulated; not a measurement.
{"formula": "ZrCoRuGa", "space_group": "F-43m", "property": "magnetic moments under pressure", "method": {"name": "r²SCAN, from cells of slightly less and more volume with the shape and atoms relaxed, at 0 K", "program": "dft", "known_error": "In our tests of r²SCAN on three strongly magnetic metals, the net moment's fall with pressure was within 12% of the measured one in two of them, but three times too small in YFe₂, and in 29 crystals whose d ln m/d ln V was 1 or more, another meta-GGA found no magnetic order in half, and typically differed by a factor of two in the rest."}, "notes": ["The remaining notes are on the crystal's structure and ground state.", "r²SCAN puts the magnetic metals Cr, Fe and Co too low in energy beside many of their compounds, so one that has been made can seem unstable, most of all where that element is among its competing phases."], "caution": "The crystal's structure or ground state is in some doubt; see the notes after the results.", "values": {"log_moment_slope_with_log_volume": 15.6, "hydrostatic_bulk_modulus_GPa": 166}, "structure": {"cell": {"a": 6.153}, "sites": [["Zr", "4a", 0, 0, 0], ["Co", "4c", 0.25, 0.25, 0.25], ["Ru", "4d", 0.75, 0.75, 0.75], ["Ga", "4b", 0.5, 0.5, 0.5]], "relaxed_in": "r²SCAN", "starting_structure": "a calculated one from the Open Quantum Materials Database"}, "ground_state": {"method": "r²SCAN", "program": "dft", "energy_above_hull_meV_per_atom": 34, "magnetic_order": "antiferromagnetic"}, "notes_on_the_results": {"notes": ["With 2% less and more volume (steps of 0.02 in ln V), and the shape and atoms relaxed, in the same magnetic order, the pressure changes by +3.45 and −3.18 GPa, which is a bulk modulus of 166 GPa.", "The integral of the spin density's size, which is 0.22 μB per atom, changes by −37.21% when squeezed and by +25.30% when stretched, so d ln m/d ln V is 15.63.", "The remaining notes are on the crystal's structure and ground state.", "Only some starts reach its moments, and DFT often gives such a metal moments that the real one lacks, so this one's may not be real."]}, "run_times": {"this_property": ["r²SCAN relaxation in a fixed cell, 6 runs (8 atoms, 864 k-points, spin-polarised): from 16 s (2 steps) to 39 s (3 steps) on 16 vCPUs (AMD EPYC), summing to 2.7 min."]}}